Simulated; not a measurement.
{"formula": "PtSe2", "space_group": "Pnma", "property": "band gap", "method": {"name": "HSE06, without phonons or spin–orbit coupling, but for the values that name the coupling", "program": "dft", "known_error": "In our tests on nine compounds of Pd, Pt or Ir without moments, none an oxide, fluoride or chloride, HSE06 missed the measured gap by 0.3 eV on average, either way."}, "notes": ["HSE06's band edges were sought on its k-mesh, at points where the ground state's bands lie at or near their edges, and where its own levels pointed to a narrower gap. So a place that symmetry doesn't fix is usually taken from those bands, and is only rough.", "The change that spin–orbit coupling makes to the gap is from HSE06 made self-consistent with it.", "Coordinates of k are in the reciprocal axes of the conventional cell."], "structure": {"cell": {"a": 11.393, "b": 3.733, "c": 6.101}, "sites": [["Pt", "4c", 0.1368, 0.25, 0.0775], ["Se", "4c", 0.2313, 0.25, 0.4553], ["Se", "4c", 0.4892, 0.25, 0.7285]], "relaxed_in": "r²SCAN", "starting_structure": "a calculated one from the Alexandria database"}, "values": {"band_gap_eV": 0.32, "gap_type": "indirect", "valence_top_at": "Γ", "conduction_bottom_at": "near k = (0, 0.3, 0)", "least_direct_gap_eV": 0.89, "least_direct_gap_at": "near k = (0.15, 0.21, 0.16)", "band_gap_with_spin_orbit_eV": 0.2, "least_direct_gap_with_spin_orbit_eV": 0.87}, "measured": ["Measured on PtSe2 (1T, P-3m1): band gap 0.62 eV (film, bilayer, scanning tunneling spectroscopy)."], "ground_state": {"method": "r²SCAN", "program": "dft", "energy_above_hull_meV_per_atom": 88, "band_gap_eV": 0.07, "band_gap_with_spin_orbit_eV": 0.0, "magnetic_order": "none"}, "notes_on_the_results": {"notes": ["The remaining notes are on the crystal's structure and ground state.", "The crystal lies 88 meV per atom above another structure of this formula, a measured one (COD 1539198) in space group P-3m1.", "Spin–orbit coupling takes the ground state's density of states at the Fermi level from 0.00 to 0.04 per eV per atom."]}, "run_times": {"this_property": ["HSE06 single point with band energies, 7 runs (12 atoms): from 17 s (20 k-points, bands at 2 k-points) to 73 s (64 k-points, bands at 17 k-points) on 16 vCPUs, summing to 5.2 min.", "HSE06 single point (12 atoms, 64 k-points): 29 s on 16 vCPUs (AMD EPYC).", "HSE06+SOC single point with band energies (12 atoms, 20 k-points, bands at 2 k-points): 2.1 min on 32 vCPUs (AMD EPYC).", "Together these used 2.6 vCPU-hours."]}}